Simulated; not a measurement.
{"formula": "Ca2ZrO4", "space_group": "Pbam", "property": "point defect", "of": {"defect": "Zr on Ca's site"}, "method": {"name": "r²SCAN supercell at one k-point, searched from several starting structures in PBEsol, corrected for its size, and set against HSE06's band edges", "program": "VASP 6.6.1, with our DFT code for the band edges and the permittivity, and pydefect 0.10.1 for the correction", "known_error": "This sort of defect wasn't checked systematically, but donors' levels deeper than 0.1 eV were 0.4 eV from measured ones on average, and anion vacancies' 0.6 eV; formation energies were 0.5 eV off for Schottky and Frenkel pairs, nearly all in halides, and a like calculation of neutral oxygen vacancies was 0.8 eV off."}, "notes": ["Charges from +2 to 0 were calculated, in a supercell of 84 atoms whose images lie 11.4 Å apart. There, at one mean-value k-point, away from Γ, VASP relaxed ten defect structures with PBEsol, and then, with r²SCAN, the best at each charge that the defect held. A relaxation stops, often at its first step in the second functional, once it is predicted to gain under 4 meV more in the first or 8 meV in the second, and that gain is counted. One that runs out of steps may have up to 50 meV left. The size correction (after Kumagai and Oba) uses a static permittivity of 13 to 25 by axis.", "The remaining notes are on the crystal's structure and ground state.", "The gap in r²SCAN is typically 20 to 30% too narrow, by our tests."], "caution": "Some of these results are doubtful; see the notes after them.", "values": {"host_band_gap_eV": 5.46, "stable_charges": [2, 1, 0], "further_charges_may_be_stable": true, "transition_levels": [{"charges": "+2/+1", "above_valence_band_eV": 4.47, "below_conduction_band_eV": 0.99, "kind": "electron localised at the defect"}, {"charges": "+1/0", "above_valence_band_eV": null, "below_conduction_band_eV": null}], "formation_energy_with_fermi_level_at_valence_band_top_eV": {"+2": -7.86, "+1": -3.39, "0": 1.84}, "formation_energy_with_fermi_level_in_mid_gap_eV": -2.4, "growth_for_these_energies": {"favours_the_defect": "most", "chemical_potentials_from_elements_at_0_K_eV": {"Zr": -0.14, "Ca": -0.81}, "in_equilibrium_with": ["solid CaZrO₃ from the Materials Project", "solid Zr₂O from OQMD"]}, "opposite_growth": {"chemical_potentials_from_elements_at_0_K_eV": {"Zr": -9.38, "Ca": -5.34}, "in_equilibrium_with": ["O₂ gas at 1000 K and 1 bar", "solid CaO from the Materials Project"], "adds_to_formation_energy_eV": 4.72}, "unpaired_electrons": {"+2": 0, "+1": 1, "0": 0}, "capture_of_a_carrier": {"charge_before": 1, "captures": "hole", "zero_phonon_line_eV": 4.48, "relaxation_energy_eV": 0.97, "mean_phonon_energy_meV": 67, "huang_rhys_factor": 14.5, "classical_barrier_to_nonradiative_capture_eV": 3.17, "emission_peak_if_radiative_eV": 3.51, "emission_width_at_300_K_eV": 0.65}}, "structure": {"cell": {"a": 5.716, "b": 9.854, "c": 3.289}, "sites": [["Ca", "4g", 0.0667, 0.3197, 0], ["Zr", "2b", 0, 0, 0.5], ["O", "4g", 0.2293, 0.0439, 0], ["O", "4h", 0.1389, 0.8055, 0.5]], "relaxed_in": "r²SCAN", "starting_structure": "a calculated one from the Open Quantum Materials Database"}, "ground_state": {"method": "r²SCAN", "program": "our DFT code", "energy_above_hull_meV_per_atom": 0, "magnetic_order": "none"}, "notes_on_the_results": {"notes": ["Aligned by the mean electrostatic potential, HSE06's valence-band top lies 0.74 eV below r²SCAN's, and its conduction-band bottom 0.37 eV above r²SCAN's, whose gap is 4.36 eV with the supercell's settings. Unless it is said below, a deep level stays put while those edges move, so its depth changes by that edge's shift.", "At the level (+2/+1) the electron is localised on a single Zr (one with 7 O neighbours). Its energy is taken from the orbital that it fills, in the distorted cell with that orbital empty, since r²SCAN would spread it out, and moves with the conduction-band bottom from r²SCAN to HSE06. The level (+1/0) isn't settled, since if the localised electron comes out too deep, it comes out too near the conduction band. The crossing (+2/0) doesn't depend on that, and lies 4.85 eV above the valence-band top.", "At a charge of +2, it has 6 O at 2.15 to 2.23 Å, where Ca had 6 O at 2.35 to 2.50 Å. At a charge of 0, it has 6 O at 2.10 to 2.32 Å, where Ca had 6 O at 2.35 to 2.50 Å. At a charge of +1 the defect has the localised electron. 70% of its orbital is on one Zr. The Zr's 7 bonds to O, of 2.15 to 2.86 Å, lengthen by between 0.02 and 0.11 Å.", "At a charge of +1 the defect can capture a hole from the valence-band top, which frees 4.48 eV. The atoms then move, by 1.3 amu^½ Å in mass-weighted distance, and give 0.97 eV to phonons, so the emission peaks at 3.51 eV. Of that relaxation, 0.40 eV is the correction for the cell's size, mostly for the ions' polarisation beyond it. The motion and its forces are only those within the cell. By the forces that set off that motion, the phonons' mean energy is 67 meV, and so the Huang–Rhys factor is 15. That makes the band 0.60 eV wide at half its height in the cold, and 0.65 eV at 300 K. The two states' parabolas cross 3.2 eV up, which is the classical barrier to capture without light. Any error in HSE06's gap passes into these energies. Stiff modes rule the phonons' mean energy, so the Huang–Rhys factor is a lower bound. The hole is taken from its band's edge, though by this method it first traps itself in this crystal, by 0.45 eV, which would lower the zero-phonon line by as much. In our tests in GaN, this method's emission peaks were 0.15 to 0.9 eV too low.", "Where Zr has a partly filled d or f shell, its levels are less sure, since r²SCAN misplaces such a shell. No run was made at a negative charge, since the search stops where PBEsol shows no level of the defect's own for more electrons, so such a state isn't ruled out.", "By this method an electron also traps itself in the perfect crystal, by 0.38 eV, so no more than the rest of its depth binds it to the defect.", "These numbers aren't settled, and are only for information. Counted from the valence-band top, the runs put the level (+1/0) at 5.23 eV.", "O₂ is taken as no richer than at 1000 K and 1 bar, and all else is at 0 K. With the Fermi level less than 3.93 eV above the valence-band top its energy is below zero, so it would form until it had pushed the Fermi level back.", "Only the nearest neighbours are listed, so longer bonds may be left out. HSE06 often makes so wide a gap too narrow, by a few tenths of an eV or, in the widest, by over 2 eV, so levels may lie further from one edge or both than is given, and one just inside the true gap may be missed. The edges' error also passes into the formation energies of charged states, and of those with a shallow or localised carrier.", "The remaining notes are on the crystal's structure and ground state.", "Learned potentials relaxed some other structures of this formula and put them higher, and DFT didn't calculate them, so one may still be lower."]}, "run_times": {"this_property": ["Our DFT code, r²SCAN single point (14 atoms, 60 k-points): 12 s on 4 vCPUs (Intel Xeon Platinum 8259CL).", "Our DFT code, HSE06 single point with band energies (14 atoms, 30 k-points, bands at 1 k-point): 30 s on 16 vCPUs (AMD EPYC).", "Our DFT code, r²SCAN single point with band energies (14 atoms, 135 k-points, bands at 4 k-points): 13 s on 4 vCPUs (Intel Xeon 6975P-C).", "Our DFT code, r²SCAN DFPT Γ-point phonons, permittivity and Born charges with their ground state (14 atoms, 60 k-points, further k-points of its own for the field's response): 68 s on 4 vCPUs (Intel Xeon 6975P-C).", "pydefect, finite-size charge corrections, 13 runs: 2 to 3 s each on 4 vCPUs, summing to 33 s.", "Its runs, timed or not, include those on the perfect crystal, and any on an element, but not those behind its hull of competing phases."]}}